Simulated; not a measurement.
{"step": "Al(CH3CH(CH2)CH3)* → Al* + CH3CH(CH2)CH3*", "abbreviations": {"CH3CH(CH2)CH3": "isobutyl, C4H9"}, "face": "NiAl(110)", "about": "Part of a network of reactions for the thermal atomic layer deposition of NiAl on itself. The slab was cut from the crystal at rev-vdW-DF2's lattice (a = 2.881 Å), and is 6.2 Å thick, with its lowest 50% of atoms held and Al and Ni outermost. In rev-vdW-DF2 it had the lowest surface energy of 8 endings of 5 low-index faces that aren't polar, each in its smallest cell, at chemical potentials midway between those of the film's equilibria with its two neighbouring solids. In rev-vdW-DF2's tests of this slab with Cl, CO and an adatom, a finer k-mesh than the energies' moved an energy of adsorption by up to 0.02 eV (1.2%), a wider cell (where the site was the same) by 0.01 eV (1.1%), and more held layers by 0.04 eV (2.9%), where the percentages are of those energies' mean size.", "method": "Plane-wave PAW DFT in our DFT code. rev-vdW-DF2 made the structures and vibrations, from starts that learned potentials proposed, and r²SCAN+rVV10, optB88-vdW and RPBE are single points on those structures. optB88-vdW is close kin to rev-vdW-DF2, so their agreement shows little, and RPBE has no dispersion, so it binds large fragments too weakly. A star marks what is adsorbed. Each fragment is alone in its cell on a clean face, where a film that grows is crowded and rough. Energies are electronic, with no zero-point energy unless they say so. The slab is Al32Ni32, with its lowest 32 atoms held, in a cell of 0.94 nm² by 25 Å, with a dipole correction. Its k-mesh is 2×2 shifted for structures and 3×3 for energies, which are extrapolated from a Gaussian smearing of 0.2 eV. Each energy had a search for lower electronic states. rev-vdW-DF2's also tested for a magnet, and the other methods have spin only where it found one. Wavenumbers are with the slab held still, so by the reduced mass the stretch of a bond to one of its atoms is too low, by up to about half where that atom is much the lighter. Reactants and products are each at their lowest found, and apart, from runs that aren't among those timed here. Atoms count as bonded within 1.22 times the sum of their covalent radii plus 0.1 Å, and hollows of different stacking aren't told apart.", "search": "The learned potential PET-MAD began 18 scans and 40 guesses with the bonds half made, and refined the lowest, which it also tried at 24 other places. Another learned potential climbed from 32 copies of the lowest tops. DFT tried 4 of the lowest paths, and a lower one may exist. Moves between sites and conformers are taken to be faster than the step. One calculator jumped between all these structures, which is the likely cause of any warning on its trajectory's energy.", "known_errors": ["Against 15 barriers of small molecules on Ru, Rh, Ir and NiAl, derived from measurements (three are those of functionals that match molecular beams, one of them RPBE), the mean absolute error was 0.41 eV (46% of the mean size) in rev-vdW-DF2, 0.50 (55%) in r²SCAN+rVV10, 0.35 (39%) in optB88-vdW and 0.16 (18%) in RPBE. On average rev-vdW-DF2 put the 7 from the gas 0.56 eV (77%) too low, the 5 splittings on the surface 0.29 eV (31%) too low and the 3 recombinations 0.28 eV (22%) too high. In rev-vdW-DF2, 29 differences between them of over 0.2 eV (0.87 on average) were 58% off, and 86% had the right sign. So rev-vdW-DF2 missed our pass mark (0.2 eV and 25%, with differences under 50% off and 85% right in sign). RPBE met it. Trends between faces are barely tested. No measured case had a halogen, a precursor or a large ligand, or was on Mo or a silicide.", "In all 26 whole reactions that were checked against tabulated enthalpies (of metal halides, carbonyls and RuO₄), all four methods put the way from the gaseous precursor to the film too far uphill, by a mean 1.6 to 1.9 eV a molecule (47% to 57% of the mean size). Their spread doesn't show this error, and how it's shared among the steps is unknown.", "A random 162 steps were searched again on PET-MAD alone, about three times as hard and from another seed. In rev-vdW-DF2 its top was over 0.1 eV lower (about 14% of a typical barrier) in 24, and that much higher in 11. Only 10 of the lower ones were converged saddles that lead to the products, and those were at most 0.5 eV lower.", "As a test of the program alone, VASP made r²SCAN+rVV10 single points on the same structures for 1099 steps of smaller fragments without spin. Its barriers differed from our DFT code's by a mean 0.004 eV (0.6% of their mean size), and by at most 0.03."], "outcome": "The top is a saddle that was converged on DFT's forces, with a negative curvature along its mode. DFT relaxations from its two sides gave the structures before and after it. Those could stop at 0.05 eV/Å, so either may be a shelf and no true minimum.", "top_above_the_reactants_eV": {"rev-vdW-DF2": 1.49, "r²SCAN+rVV10": 1.65, "optB88-vdW": 1.51, "RPBE": 1.9, "range": "0.41 eV, 25% of their mean size (0.16 eV without RPBE)"}, "reaction_energy_eV": {"rev-vdW-DF2": 1.25, "r²SCAN+rVV10": 1.39, "optB88-vdW": 1.27, "RPBE": 1.66, "range": "0.41 eV, 29% of their mean size (0.14 eV without RPBE)", "signs": "agree"}, "rates": {"about": "By transition-state theory, at kT/h over the highest in free energy of the top and the two sides, with no tunnelling, diffusion or count of equivalent paths. Where two fragments meet, a constant is per site, and is to be multiplied by both coverages. The adsorbate's atoms vibrate harmonically on a rigid slab, with imaginary modes and those under 50 cm⁻¹ raised to that, which understates the entropy of what is loosely bound.", "°C": [200, 300, 400], "forward": {"rev-vdW-DF2_zero_point_change_to_the_top_eV": -0.07, "rev-vdW-DF2_prefactor_over_the_top_at_300_°C_per_s": "1.0e+12", "log10_rate_constant_per_s": {"rev-vdW-DF2": [-3.2, -0.5, 1.3], "r²SCAN+rVV10": [-4.9, -2.0, 0.1], "optB88-vdW": [-3.4, -0.7, 1.2], "RPBE": [-7.5, -4.1, -1.7], "range": [4.3, 3.6, 3.0], "range_without_RPBE": [1.7, 1.5, 1.2]}}, "backward": {"rev-vdW-DF2_zero_point_change_to_the_top_eV": -0.02, "rev-vdW-DF2_prefactor_over_the_top_at_300_°C_per_s": "1.3e+12", "log10_rate_constant_per_s": {"rev-vdW-DF2": [9.7, 10.1, 10.4], "r²SCAN+rVV10": [9.5, 10.0, 10.3], "optB88-vdW": [9.7, 10.2, 10.5], "RPBE": [9.8, 10.2, 10.5], "range": [0.3, 0.2, 0.2], "range_without_RPBE": [0.2, 0.2, 0.2]}}}, "in_rev-vdW-DF2": {"apart": {"Al(CH3CH(CH2)CH3)*": "Al to 2 Al and 2 Ni", "Al*": "Al to 2 Al and 2 Ni", "CH3CH(CH2)CH3*": "C to 1 Al and 1 Ni"}, "along_the_path": {"before": {"eV_against_the_top_on_the_structures_mesh": -1.4, "parting_Al1–C2_Å": 1.97, "bonded": "Al to 2 Al and 2 Ni"}, "top": {"eV_against_the_top_on_the_structures_mesh": 0.0, "parting_Al1–C2_Å": 3.27, "bonded": "Al to 2 Al and 2 Ni; C to 1 Al"}, "after": {"eV_against_the_top_on_the_structures_mesh": -0.02, "parting_Al1–C2_Å": 3.5, "bonded": "Al to 2 Al and 2 Ni; C to 1 Al"}}, "at_the_top": {"bonds_to_the_slab_Å": {"Al1–Ni(s)": [2.35, 2.38], "Al1–Al(s)": [2.68, 2.82], "C2–Al(s)": [2.11]}, "own_bonds_Å": {"C2–C5": 1.53, "C5–C7": 1.52, "C5–C11": 1.53}, "bader_charge_e": 0.11, "bader_charges_e": {"Al1": 0.81, "C2": -0.6, "C5": 0.06, "C7": 0.01, "C11": 0.03}, "work_function_eV": {"clean": 4.89, "with_it": 4.12}, "d_band_centre_of_the_bonded_atoms_when_clean_eV": -1.53, "largest_move_of_a_slab_atom_Å": 0.18, "wavenumbers_cm-1": "35 50 66 105 130 153 173 216 235 266 282 374 395 513 564 797 885 924 943 990 1034 1121 1150 1168 1255 1277 1336 1343 1364 1422 1431 1441 1449 2466 2752 2886 2917 2930 2976 2992 3000 3006", "structure_Å": "Al1 0.00 0.00 1.75; C2 -2.78 1.70 2.05; H3 -3.89 1.67 1.95; H4 -2.55 2.78 2.18; C5 -2.43 0.93 3.33; H6 -1.33 0.63 3.30; C7 -3.23 -0.36 3.48; H8 -3.04 -1.05 2.65; H9 -4.31 -0.14 3.50; H10 -2.96 -0.88 4.41; C11 -2.55 1.82 4.57; H12 -3.59 2.16 4.69; H13 -2.26 1.28 5.48; H14 -1.92 2.72 4.48; Al(s) -1.92 1.32 0.16; Al(s) 1.59 -1.14 -0.09; Ni(s) 0.65 1.29 -0.10; Ni(s) -0.98 -1.08 -0.12"}}, "doubts": ["Some of these results are doubtful; see the notes after them."], "notes_on_the_results": {"doubts": ["On a rigid slab the saddle has no imaginary mode, so its lowest one is left out of the rates."]}, "run_times": ["a search for a fragment's poses with the learned potential PET-MAD (78 atoms): 695 s on 16 vCPUs (AMD EPYC).", "a search for a step's saddles with the learned potential PET-MAD (78 atoms): 2,025 s on 16 vCPUs (AMD EPYC).", "rev-vdW-DF2 search for a saddle and its ends in our DFT code, with the learned potential PET-MAD choosing the steps (78 atoms): 1,734 s on 16 vCPUs (AMD EPYC).", "rev-vdW-DF2 relaxation of a slab in our DFT code (64 atoms): 23 s on 16 vCPUs (AMD EPYC).", "rev-vdW-DF2 single point on a slab in our DFT code, with a search for lower electronic states, 3 runs (64 to 78 atoms): 12 to 285 s each on 16 vCPUs (AMD EPYC).", "r²SCAN+rVV10 single point on a slab in our DFT code, with a search for lower electronic states, 2 runs (64 to 78 atoms): 68 to 149 s each on 16 vCPUs (AMD EPYC).", "optB88-vdW single point on a slab in our DFT code, with a search for lower electronic states, 2 runs (64 to 78 atoms): 25 to 53 s each on 16 vCPUs (AMD EPYC).", "RPBE single point on a slab in our DFT code, with a search for lower electronic states, 2 runs (64 to 78 atoms): 17 to 45 s each on 16 vCPUs (AMD EPYC).", "searches for saddles and their ends with a learned potential, and not DFT (78 atoms): 23 s on one shared H100.", "rev-vdW-DF2 force constants of an adsorbate by finite differences in our DFT code, 3 runs (78 atoms): 348 to 459 s each on 16 vCPUs (AMD EPYC)."]}